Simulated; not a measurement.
{"formula": "Sc3Co8Zn", "space_group": "R3m", "property": "electric field gradients and quadrupole couplings", "method": {"name": "r²SCAN", "program": "dft", "known_error": "In our tests on 74 crystals, none a known magnet or with a U, 83 quadrupole couplings lay typically 10% from the measured ones, but small ones can be far off, and in four salts with nearly degenerate d orbitals Fe's Mössbauer splittings were mostly 1.6 to 3 times too large."}, "notes": ["The gradients are for atoms at rest. Vzz is the tensor's principal value of largest size. A coupling is the size of eQVzz/h, for the isotope's tabulated quadrupole moment Q (Stone, IAEA, INDC(NDS)-0833, 2021). A site's number counts its element's sites in the structure's order.", "The gradients are those of the magnetic state, whose order, uneven filling of the orbitals or slight distortion can give a site a gradient or an asymmetry that the structure's symmetry forbids. Where it makes a site's atoms differ, the largest is given. An NQR line leaves out the hyperfine field of that order, which would split it.", "The remaining notes are on the crystal's structure and ground state.", "r²SCAN can give a metal moments that are too large, or that the real one lacks, and can choose the wrong order."], "caution": "Some of these results are doubtful; see the notes after them.", "values": {"sites": {"Sc1": {"Vzz_1e21_V_per_m2": -0.19, "asymmetry": 0.0, "Vzz_axis": "along c (towards a neighbouring Sc)", "isotope": "45Sc", "quadrupole_coupling_size_MHz": 0.988, "highest_NQR_line_MHz": 0.212}, "Sc2": {"Vzz_1e21_V_per_m2": -0.45, "asymmetry": 0.0, "Vzz_axis": "along c (towards a neighbouring Sc)", "isotope": "45Sc", "quadrupole_coupling_size_MHz": 2.42, "highest_NQR_line_MHz": 0.519}, "Sc3": {"Vzz_1e21_V_per_m2": 0.53, "asymmetry": 0.0, "Vzz_axis": "along c (towards a neighbouring Zn)", "isotope": "45Sc", "quadrupole_coupling_size_MHz": 2.84, "highest_NQR_line_MHz": 0.608}, "Co1": {"Vzz_1e21_V_per_m2": -0.92, "asymmetry": 0.0, "isotope": "59Co", "quadrupole_coupling_size_MHz": 9.32, "highest_NQR_line_MHz": 2.0}, "Co2": {"Vzz_1e21_V_per_m2": -4.7, "asymmetry": 0.0, "isotope": "59Co", "quadrupole_coupling_size_MHz": 47.7, "highest_NQR_line_MHz": 10.2}, "Co3": {"Vzz_1e21_V_per_m2": -3.08, "asymmetry": 0.98, "isotope": "59Co", "quadrupole_coupling_size_MHz": 31.3, "highest_NQR_line_MHz": 6.02}, "Co4": {"Vzz_1e21_V_per_m2": -5.13, "asymmetry": 0.54, "isotope": "59Co", "quadrupole_coupling_size_MHz": 52.1, "highest_NQR_line_MHz": 10.8}, "Zn": {"Vzz_1e21_V_per_m2": -0.15, "asymmetry": 0.0, "isotope": "67Zn", "quadrupole_coupling_size_MHz": 0.433, "highest_NQR_line_MHz": 0.13}}}, "structure": {"cell": {"a": 4.841, "c": 23.645}, "sites": [["Sc", "3a", 0, 0, 0], ["Sc", "3a", 0, 0, 0.1287], ["Sc", "3a", 0, 0, 0.5094], ["Co", "3a", 0, 0, 0.3148], ["Co", "3a", 0, 0, 0.8162], ["Co", "9b", 0.1671, 0.8329, 0.3981], ["Co", "9b", 0.1642, 0.8358, 0.9004], ["Zn", "3a", 0, 0, 0.6308]], "relaxed_in": "r²SCAN", "starting_structure": "a calculated one from the Open Quantum Materials Database"}, "ground_state": {"method": "r²SCAN", "program": "dft", "energy_above_hull_meV_per_atom": 0, "magnetic_order": "ferromagnetic"}, "notes_on_the_results": {"notes": ["At Co1, Co2, Co3, Co4 and Zn, a coarser mesh of k-points may change the gradient by up to a quarter, or by 0.04 × 10²¹ V/m² where it is small.", "Where the asymmetry is near 1, Vzz's sign and axis say little."]}, "run_times": {"this_property": ["r²SCAN single point with electric field gradients, 2 runs (12 atoms, spin-polarised): 46 s (500 k-points) and 1.8 min (1,323 k-points) on 16 vCPUs (AMD EPYC)."]}}